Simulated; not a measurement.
{"formula": "Lu6Ge4O17", "space_group": "P2/c", "property": "point defect", "of": {"defect": "interstitial H"}, "method": {"name": "r²SCAN supercell at one k-point, searched from several starting structures in PBEsol, corrected for its size, and set against HSE06's band edges", "program": "VASP 6.6.1, with our DFT code for the band edges and the permittivity, and pydefect 0.10.1 for the correction", "known_error": "Hydrogen's levels were 0.07 eV from measured ones on average in eight semiconductors, though in wide gaps it came out deep where a shallow state is also seen; formation energies were 0.5 eV off for Schottky and Frenkel pairs, nearly all in halides, and a like calculation of neutral oxygen vacancies was 0.8 eV off."}, "notes": ["Charges from +1 to −1 were calculated, in a supercell of 108 atoms whose images lie 12.0 Å apart. There, at one mean-value k-point, away from Γ, VASP relaxed twelve defect structures with PBEsol, and then, with r²SCAN, the best at each charge that the defect held. A relaxation stops, often at its first step in the second functional, once it is predicted to gain under 4 meV more in the first or 8 meV in the second, and that gain is counted. One that runs out of steps may have up to 50 meV left. The size correction (after Kumagai and Oba) uses a static permittivity of 9.1 to 12.0 by axis.", "Only its likeliest places were calculated, so a lower one may have been missed. Only the nearest neighbours are listed, so longer bonds may be left out. HSE06 often makes so wide a gap too narrow, by a few tenths of an eV or, in the widest, by over 2 eV, so levels may lie further from one edge or both than is given, and one just inside the true gap may be missed. The edges' error also passes into the formation energies of charged states, and of those with a shallow or localised carrier.", "The remaining notes are on the crystal's structure and ground state.", "The gap in r²SCAN is typically 20 to 30% too narrow, by our tests."], "structure": {"cell": {"a": 10.89, "b": 6.868, "c": 10.528, "beta": 111.58}, "sites": [["Lu", "4g", 0.073, 0.1617, 0.4266], ["Lu", "4g", 0.3304, 0.4053, 0.6946], ["Lu", "4g", 0.4515, 0.2533, 0.0256], ["Ge", "4g", 0.117, 0.3613, 0.8967], ["Ge", "4g", 0.2764, 0.0761, 0.229], ["O", "2e", 0, 0.5296, 0.25], ["O", "4g", 0.0549, 0.1558, 0.9488], ["O", "4g", 0.1286, 0.1426, 0.2482], ["O", "4g", 0.1461, 0.4477, 0.5128], ["O", "4g", 0.2573, 0.1122, 0.6119], ["O", "4g", 0.2597, 0.3239, 0.8623], ["O", "4g", 0.344, 0.2764, 0.1722], ["O", "4g", 0.4005, 0.0222, 0.3872], ["O", "4g", 0.4855, 0.4229, 0.6126]], "relaxed_in": "r²SCAN", "starting_structure": "a measured one from the Crystallography Open Database"}, "values": {"host_band_gap_eV": 5.38, "stable_charges": [1, -1], "transition_levels": [{"charges": "+1/-1", "above_valence_band_eV": 3.69, "below_conduction_band_eV": 1.69}], "formation_energy_with_fermi_level_at_valence_band_top_eV": {"+1": -1.99, "-1": 5.39}, "formation_energy_with_fermi_level_in_mid_gap_eV": 0.7, "growth_for_these_energies": {"favours_the_defect": "most", "chemical_potentials_from_elements_at_0_K_eV": {"H": -0.71}, "in_equilibrium_with": ["H₂ gas at 1000 K and 1 bar"]}}, "ground_state": {"method": "r²SCAN", "program": "our DFT code", "energy_above_hull_meV_per_atom": 14, "magnetic_order": "none"}, "notes_on_the_results": {"notes": ["Aligned by the mean electrostatic potential, HSE06's valence-band top lies 0.88 eV below r²SCAN's, and its conduction-band bottom 0.36 eV above r²SCAN's, whose gap is 4.14 eV with the supercell's settings. Unless it is said below, a deep level stays put while those edges move, so its depth changes by that edge's shift.", "The level (+1/−1) takes more than one electron at once (negative U), and there the charge 0 lies 1.24 eV higher.", "At a charge of +1, it has 1 O at 0.99 Å. At a charge of −1, it has 1 Ge at 1.94 Å, 2 Lu at 2.19 to 2.34 Å and 1 O at 2.36 Å.", "With the Fermi level at the valence-band top, the formation energy is 2.94 eV at a charge of 0. By these runs that charge is never stable.", "H₂ is taken as no richer than at 1000 K and 1 bar, and all else is at 0 K. Steam and hydrogen's other gaseous compounds are counted only as solids at 0 K, so in a crystal that hydrogen reduces easily the true formation energy is higher. With the Fermi level less than 1.99 eV above the valence-band top its energy is below zero, so it would form until it had pushed the Fermi level back."]}, "run_times": {"this_property": ["Our DFT code, r²SCAN single point (54 atoms, 18 k-points): 12 s on 16 vCPUs (AMD EPYC).", "Our DFT code, HSE06 single point with band energies (54 atoms, 12 k-points, bands at 2 k-points): 5.2 min on 32 vCPUs (AMD EPYC).", "Our DFT code, r²SCAN single point with band energies (54 atoms, 45 k-points, bands at 4 k-points): 24 s on 16 vCPUs (AMD EPYC).", "Our DFT code, r²SCAN DFPT Γ-point phonons, permittivity and Born charges with their ground state (54 atoms, 18 k-points, further k-points of its own for the field's response): 8.8 min on 16 vCPUs (AMD EPYC).", "pydefect, finite-size charge corrections, 12 runs: 2 to 3 s each on 4 vCPUs, summing to 31 s.", "Its runs, timed or not, include those on the perfect crystal, and any on an element, but not those behind its hull of competing phases."]}}